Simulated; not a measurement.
{"formula": "NiCo3(PO4)4", "space_group": "Pm", "property": "orbital make-up of the electronic states", "method": {"name": "r²SCAN+U (U = 2.4 eV on Ni and 2.3 eV on Co), with Löwdin's projections of the states", "program": "our DFT code", "known_error": "In our tests on eleven compounds of Cr to Ni, VASP's U, which acts on other orbitals than our DFT code's, gave the d states 1 to 9 points more of the valence edge, in one made the lowest empty state another band's, and moved the d states' centre up by up to 0.4 eV and the anion's p down by up to 0.6 in the five where those were compared, while another choice of orbitals often changes a share by 10 to 60% of itself."}, "notes": ["Our DFT code projects the states on free atoms' orbitals, made orthogonal by Löwdin's method, and our own script averages over energy, so counts and shares are approximate.", "A shell's centre is the mean energy of the middle 80% of its filled states, over all its element's atoms, and its marks are the means around their 10% and 90% points. Its count includes its share of the bonds, so a formally empty shell has one too.", "What a shell has below the lowest energy that is counted, as in the 2s bands of N, O and F, is left out, so its count can be short.", "Energies are from the valence-band top, and states are counted down to −12 eV. A shell may have gaps between its marks, so its centre is a mean and needn't be a level. Weight in a distant band can pull a mark far out, and the centre too.", "The U lowers the filled states of the shell that it acts on and raises the empty ones, so these figures depend on its size.", "The shares of the highest filled and the lowest empty state are means over any states that are degenerate with them. Those within 0.3 eV can differ, since a flatter band nearby can outweigh that state.", "The rest of the states lies in shells that aren't named, such as most elements' outer s, or in no orbital, as between the atoms. Most metals' empty p shells aren't projected on, so their neighbours' counts and shares take in part of that weight.", "The remaining notes are on the crystal's structure and ground state.", "In our tests on oxides, the gap in r²SCAN with a U missed measured ones by 0.5 eV on average, and was about as often too wide as too narrow.", "r²SCAN+U can choose the wrong magnetic order, or give one to a crystal that really has none."], "caution": "The crystal's structure or ground state is in some doubt; see the notes after the results.", "values": {"filled_shells": {"Ni 3d": {"electrons_per_atom": 8.0, "centre_eV": -3.13, "lower_mark_eV": -5.5, "upper_mark_eV": -1.0}, "Co 3d": {"electrons_per_atom": 6.7, "centre_eV": -4.69, "lower_mark_eV": -7.1, "upper_mark_eV": -1.2}, "P 3p": {"electrons_per_atom": 1.0, "centre_eV": -5.14, "lower_mark_eV": -6.8, "upper_mark_eV": -2.3}, "O 2p": {"electrons_per_atom": 5.0, "centre_eV": -2.99, "lower_mark_eV": -6.7, "upper_mark_eV": -0.5}}, "shares_within_0.3_eV_of_the_valence_band_top_percent": {"O 2p": 87, "Co 3d": 8, "Ni 3d": 3, "the rest": 1}, "shares_within_0.3_eV_of_the_conduction_band_bottom_percent": {"O 2p": 62, "Ni 3d": 29, "Co 3d": 4, "P 3p": 1, "the rest": 4}, "shares_of_the_highest_filled_state_percent": {"O 2p": 92, "Ni 3d": 4, "Co 3d": 3, "the rest": 1}, "shares_of_the_lowest_empty_state_percent": {"O 2p": 61, "Ni 3d": 28, "Co 3d": 5, "P 3p": 1, "the rest": 5}}, "structure": {"cell": {"a": 4.763, "b": 5.758, "c": 9.566, "beta": 89.92}, "sites": [["Ni", "1a", 0.018, 0, 0.0015], ["Co", "1a", 0.3899, 0, 0.5092], ["Co", "1b", 0.5039, 0.5, 0.0496], ["Co", "1b", 0.8878, 0.5, 0.5473], ["P", "1a", 0.5614, 0, 0.1821], ["P", "1a", 0.8268, 0, 0.6899], ["P", "1b", 0.0563, 0.5, 0.8684], ["P", "1b", 0.3253, 0.5, 0.3691], ["O", "1a", 0.1415, 0, 0.6601], ["O", "1a", 0.2413, 0, 0.161], ["O", "1a", 0.5954, 0, 0.3418], ["O", "1a", 0.7753, 0, 0.8473], ["O", "1b", 0.1037, 0.5, 0.7106], ["O", "1b", 0.2837, 0.5, 0.2111], ["O", "1b", 0.64, 0.5, 0.3986], ["O", "1b", 0.7421, 0.5, 0.8961], ["O", "2c", 0.1734, 0.291, 0.4388], ["O", "2c", 0.2096, 0.2905, 0.9381], ["O", "2c", 0.7134, 0.2094, 0.1147], ["O", "2c", 0.6743, 0.2083, 0.6187]], "relaxed_in": "r²SCAN+U (U = 2.4 eV on Ni and 2.3 eV on Co)", "starting_structure": "a calculated one from the Alexandria database"}, "ground_state": {"method": "r²SCAN+U", "program": "our DFT code", "energy_above_hull_meV_per_atom": 82, "magnetic_order": "antiferromagnetic", "kind_of_order_is_decided_in_this_method": false}, "notes_on_the_results": {"notes": ["The remaining notes are on the crystal's structure and ground state.", "The electrons with a U may settle in several states, and this is the lowest that a search found in this cell."]}, "run_times": {"this_property": ["Our DFT code, r²SCAN+U single point with density of states (48 atoms, 90 k-points, 360-point k-mesh for the density of states, spin-polarised): 7.4 min on 16 vCPUs (AMD EPYC)."]}}